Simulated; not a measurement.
{"formula": "C5H10Cl3MoO2", "space_group": "P-1", "property": "electric field gradients and quadrupole couplings", "method": {"name": "r²SCAN+rVV10", "program": "dft", "known_error": "In our tests on 74 crystals, none a known magnet or with a U, 83 quadrupole couplings lay typically 10% from the measured ones, but small ones can be far off, and in four salts with nearly degenerate d orbitals Fe's Mössbauer splittings were mostly 1.6 to 3 times too large."}, "notes": ["The gradients are for atoms at rest. Vzz is the tensor's principal value of largest size. A coupling is the size of eQVzz/h, for the isotope's tabulated quadrupole moment Q (Stone, IAEA, INDC(NDS)-0833, 2021). A site's number counts its element's sites in the structure's order.", "The gradients are those of the magnetic state, whose order, uneven filling of the orbitals or slight distortion can give a site a gradient or an asymmetry that the structure's symmetry forbids. Where it makes a site's atoms differ, the largest is given. An NQR line leaves out the hyperfine field of that order, which would split it.", "Our tests had no ²H. Where water or a CH₃, NH₃ or NH₄ group turns, a measured coupling is an average, and can be far smaller.", "The remaining notes are on the crystal's structure and ground state.", "Without a U, the gap in r²SCAN+rVV10 of a compound with moments on an open d shell can be several times too narrow.", "r²SCAN+rVV10 can choose the wrong magnetic order, or give one to a crystal that really has none."], "caution": "Some of these results are doubtful; see the notes after them.", "values": {"sites": {"Mo": {"Vzz_1e21_V_per_m2": 13.0, "asymmetry": 0.07, "isotope": "95Mo", "quadrupole_coupling_size_MHz": 6.94, "highest_NQR_line_MHz": 2.08}, "H1": {"Vzz_1e21_V_per_m2": 2.77, "asymmetry": 0.05, "isotope": "2H", "quadrupole_coupling_size_MHz": 0.191, "highest_NQR_line_MHz": 0.146}, "H2": {"Vzz_1e21_V_per_m2": 2.61, "asymmetry": 0.05, "isotope": "2H", "quadrupole_coupling_size_MHz": 0.18, "highest_NQR_line_MHz": 0.138}, "H3": {"Vzz_1e21_V_per_m2": 2.79, "asymmetry": 0.03, "isotope": "2H", "quadrupole_coupling_size_MHz": 0.192, "highest_NQR_line_MHz": 0.146}, "H4": {"Vzz_1e21_V_per_m2": 2.65, "asymmetry": 0.04, "isotope": "2H", "quadrupole_coupling_size_MHz": 0.183, "highest_NQR_line_MHz": 0.139}, "H5": {"Vzz_1e21_V_per_m2": 2.79, "asymmetry": 0.04, "isotope": "2H", "quadrupole_coupling_size_MHz": 0.193, "highest_NQR_line_MHz": 0.146}, "H6": {"Vzz_1e21_V_per_m2": 2.78, "asymmetry": 0.03, "isotope": "2H", "quadrupole_coupling_size_MHz": 0.192, "highest_NQR_line_MHz": 0.146}, "H7": {"Vzz_1e21_V_per_m2": 2.8, "asymmetry": 0.03, "isotope": "2H", "quadrupole_coupling_size_MHz": 0.193, "highest_NQR_line_MHz": 0.147}, "H8": {"Vzz_1e21_V_per_m2": 2.69, "asymmetry": 0.06, "isotope": "2H", "quadrupole_coupling_size_MHz": 0.186, "highest_NQR_line_MHz": 0.142}, "H9": {"Vzz_1e21_V_per_m2": 2.85, "asymmetry": 0.03, "isotope": "2H", "quadrupole_coupling_size_MHz": 0.197, "highest_NQR_line_MHz": 0.149}, "H10": {"Vzz_1e21_V_per_m2": 2.8, "asymmetry": 0.03, "isotope": "2H", "quadrupole_coupling_size_MHz": 0.194, "highest_NQR_line_MHz": 0.147}, "C1": {"Vzz_1e21_V_per_m2": 6.37, "asymmetry": 0.53}, "C2": {"Vzz_1e21_V_per_m2": 0.78, "asymmetry": 0.55}, "C3": {"Vzz_1e21_V_per_m2": -0.83, "asymmetry": 0.99}, "C4": {"Vzz_1e21_V_per_m2": 1.14, "asymmetry": 0.26}, "C5": {"Vzz_1e21_V_per_m2": 1.19, "asymmetry": 0.03}, "O1": {"Vzz_1e21_V_per_m2": -14.2, "asymmetry": 0.34, "isotope": "17O", "quadrupole_coupling_size_MHz": 8.8, "highest_NQR_line_MHz": 2.58}, "O2": {"Vzz_1e21_V_per_m2": -4.4, "asymmetry": 0.15, "isotope": "17O", "quadrupole_coupling_size_MHz": 2.72, "highest_NQR_line_MHz": 0.813}, "Cl1": {"Vzz_1e21_V_per_m2": 13.6, "asymmetry": 0.23, "Vzz_axis": "towards a neighbouring Mo", "isotope": "35Cl", "quadrupole_coupling_size_MHz": 26.9, "highest_NQR_line_MHz": 13.5}, "Cl2": {"Vzz_1e21_V_per_m2": 12.8, "asymmetry": 0.29, "Vzz_axis": "towards a neighbouring Mo", "isotope": "35Cl", "quadrupole_coupling_size_MHz": 25.4, "highest_NQR_line_MHz": 12.9}, "Cl3": {"Vzz_1e21_V_per_m2": 11.6, "asymmetry": 0.81, "Vzz_axis": "towards a neighbouring Mo", "isotope": "35Cl", "quadrupole_coupling_size_MHz": 23.0, "highest_NQR_line_MHz": 12.7}}}, "structure": {"cell": {"a": 6.89, "b": 8.693, "c": 9.075, "alpha": 90.86, "beta": 106.89, "gamma": 106.81}, "sites": [["Mo", "2i", 0.1277, 0.4405, 0.339], ["H", "2i", 0.0434, 0.0875, 0.9337], ["H", "2i", 0.0789, 0.0551, 0.7562], ["H", "2i", 0.2951, 0.1028, 0.2262], ["H", "2i", 0.3095, 0.9015, 0.4185], ["H", "2i", 0.337, 0.3522, 0.9988], ["H", "2i", 0.3694, 0.3331, 0.8143], ["H", "2i", 0.3505, 0.9783, 0.0973], ["H", "2i", 0.3917, 0.7832, 0.3065], ["H", "2i", 0.4328, 0.1972, 0.9501], ["H", "2i", 0.4556, 0.9314, 0.7254], ["C", "2i", 0.0656, 0.7682, 0.2314], ["C", "2i", 0.0961, 0.1521, 0.8428], ["C", "2i", 0.2946, 0.8641, 0.2981], ["C", "2i", 0.3221, 0.2653, 0.9048], ["C", "2i", 0.3741, 0.0121, 0.2189], ["O", "2i", -0.0015, 0.3797, 0.7591], ["O", "2i", 0.3494, 0.4976, 0.2907], ["Cl", "2i", 0.1146, 0.728, 0.8798], ["Cl", "2i", 0.1624, 0.2161, 0.4716], ["Cl", "2i", 0.2472, 0.6072, 0.5808]], "relaxed_in": "r²SCAN+rVV10", "starting_structure": "a measured one from the Crystallography Open Database"}, "ground_state": {"method": "r²SCAN+rVV10", "program": "dft", "energy_above_hull_meV_per_atom": 73, "magnetic_order": "ferromagnetic", "kind_of_order_is_decided_in_this_method": false}, "notes_on_the_results": {"notes": ["By Löwdin's projections, Cl1's p orbital along the axis of Vzz holds 1.65 electrons, and the two across it 1.89 each on average; Cl2's p orbital along the axis of Vzz holds 1.67 electrons, and the two across it 1.89 each on average; Cl3's p orbital along the axis of Vzz holds 1.68 electrons, and the two across it 1.87 each on average. These counts move charge from anions to cations, so they compare only between sites with like neighbours, and to about 0.03 electron. In our tests such counts followed large changes of a gradient, but not always those of about 10%.", "Where the asymmetry is near 1, Vzz's sign and axis say little.", "The remaining notes are on the crystal's structure and ground state.", "The magnetic order is undecided, since the lowest states are too close to rank with confidence.", "The gap depends on the order: in r²SCAN+rVV10 and on the same k-points, another state, with opposed spins and no net moment, has a gap that is 0.07 eV wider."]}, "run_times": {"this_property": ["r²SCAN+rVV10 single point with electric field gradients (42 atoms, 96 k-points, spin-polarised): 62 s on 16 vCPUs (AMD EPYC).", "r²SCAN+rVV10 single point (42 atoms, 96 k-points, spin-polarised): 75 s on 16 vCPUs (AMD EPYC).", "Together these used 37 vCPU-minutes."]}}